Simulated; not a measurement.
{"series": "Guests put into the same voids of amorphous TiB₂, in which only the guest changes", "guest": "Re", "host": "amorphous TiB₂", "what": "One extra Re atom, put in turn into each cell's roomiest void and the roomiest that lies 4.5 Å or more from that, and the lowest way that was found out of the place in which it comes to rest. That can be the site of a host atom, which it has pushed away. These are single hops, often uphill or with neighbours moving too, and not a path across the film.", "method": "Plane-wave PAW DFT in our DFT code, in neutral cells at the host's own lattice, with a Gaussian smearing of 0.1 eV and no vibrational terms. r²SCAN relaxed the atoms to about 0.025 eV/Å, and ran climbing-image elastic bands to 0.06, at the one k-point (¼, ¼, ¼) and without the program's default test that a top has only one unstable direction. Its energies are single points with a search for lower electronic states, on a shifted 2×2×2 mesh, with a smooth cutoff centred on 510 eV, and are extrapolated to no smearing. PBEsol and RPBE have the same structures, scaled to the host's volume in that functional, with no relaxation or search of their own, so a very low barrier can come out negative. They start from r²SCAN's state, or for a foreign guest from V to Ni afresh, with a moment on it.", "search": "The learned potential PET-MAD-S 1.6 let the guest fall, up to six times, to any lower state that it found within 2 Å or behind a barrier under 0.3 eV. It then pulled it in up to 16 directions until it rested in a well 2 Å or more away, and relaxed up to six of those paths. r²SCAN ran up to four of the lowest. From r²SCAN's start, another learned potential then made bands to up to 32 points around the guest, and r²SCAN ran up to three of the lowest. Where r²SCAN met a lower start, both searches proposed again from there, for up to six rounds in all. r²SCAN's lowest band from the last start that moves the guest 1.8 Å or more is given, with any that ends in a well preferred.", "definitions": "The solution energy is the cell's with the guest, less the host's and that of an atom of the guest's element. Where the host relaxed to a lower state once the guest was taken out, that state is the reference (host_settled_by_eV). The barrier is the path's top over its start, and the top over the element is the sum of those two. Any settling of the glass along the path counts in its top and end. An element's reference is its crystal, relaxed in each functional: hexagonal close-packed Re. A rate is (kT/h) exp(−barrier/kT), with that prefactor assumed, for a guest that is already at the start. It ignores the hop back, and so is no rate of diffusion. Neighbours lie within 0.45 Å of the sum of the two covalent radii. Charges and volumes are Bader's, and are null where the program warned of unstable basins at or beside the guest, and for Be, whose charges proved erratic. Moments are Hirshfeld's, and in a host that is otherwise no magnet a small one on the cell alone may be an artefact. atoms_near lists those within 3.6 Å of the guest, by their x, y and z from it in Å. band is at the one k-point, and gives each image's distance of the guest from its start in Å, and its energy in eV. Of the other bands, an unfinished one was usually stopped as too high, so its top is no saddle, and one to no well ends under 0.05 eV below its top. band's_warnings are the program's own codes. estimated_change_at_a_relaxed_volume_eV comes from the pressures and the bulk modulus, and isn't included in any value.", "lab_check": "This missed its check. It rests on three loose measurements of Cu's activation energy, with a mark of 25% on average. The last probably includes the energy of solution, and our mean top over the element is 58% under it. We found no value that we could use for amorphous Ta–N, Ta–Si–N, Ti–Si–N, W–N or a carbide. In 32 scored cases in metallic glasses the same barrier was on average 53% off, and too low in all. So these single hops' barriers and rates shouldn't be taken for those of long-range diffusion. No solution energy was checked.", "known_errors": "Sites differ, so in nitrides and carbides a case's mean solution energy has a standard error of about 0.24 eV (34% of its typical size), and its mean barrier one of 0.23 eV (18%). In other hosts those are 0.16 eV (26%) and 0.18 eV (16%). A missed path leaves a barrier too high, and a missed site leaves a solution energy too high and usually its barrier too low. A settling of the glass that no run exposed counts as binding, and leaves a solution energy too low. The later rounds of the search lowered the first round's top by over 0.1 eV in 161 of 791 voids. In 5% of hops the motion across the top is chiefly the host's, so the barrier of the guest's own step may differ. In 15 cases, a search twice as hard from another seed moved 90 solution energies by a mean of 0.24 eV (31% of their mean size): 22 down and 14 up by over 0.1 eV, and at worst by 2.0. It moved 88 barriers by a mean of 0.29 eV (22% of their mean size): 22 down and 24 up by over 0.1 eV, and at worst by 2.5. It moved those 15 cases' mean barriers by a mean of 0.16 eV (12% of their mean size). Going from the one k-point to the mesh moved 1309 barriers of voids and vacancies by a mean of 0.05 eV (5% of their mean size), and a 3×3×3 mesh then moved 16 voids' barriers by a mean of 0.02 eV (1% of their mean size). VASP's r²SCAN, on the same structures, differed from 23 barriers by a mean of 0.005 eV (0.5% of their mean size). The test of a top's order left 13 voids' barriers unchanged, 12 of them in metallic glasses. Three more, in trial cells of nitrides, gave no comparison, as the repeat found a lower start. No larger cell was tried.", "the_host": {"cells": "3 periodic cells with no surface, chosen from four or five for a low energy and no strong Bragg peak, though so small a cell can be partly ordered or demixed. Learned potentials quenched them from the melt (NEP89, under 1 GPa, at about 100 and 500 K/ps). The learned PET-MAD-S 1.6 annealed each briefly and kept whichever of 450 or more local disturbances, swaps of unlike atoms among them, lowered it, and r²SCAN relaxed it to about zero stress. Such a glass can still settle further, and a deposited film can be more porous, less pure or crystalline.", "atoms_in_a_cell": {"B": 80, "Ti": 40}, "in_r²SCAN_without_spin": {"density_g_cm3": 4.17, "one_cell's_rough_bulk_modulus_GPa": 210, "states_at_the_Fermi_level_per_eV_and_atom": 0.28, "mean_Bader_charges_e": {"B": -0.72, "Ti": 1.43}}}, "over_the_voids": {"solution_energy_eV": {"count": 6, "mean": {"PBEsol": -0.5, "RPBE": -0.33}, "r²SCAN's_range": [-2.67, 0.98], "r²SCAN's_standard_error": 0.51, "methods'_agreement_beyond_0.05_eV": {"on_each_member's_sign": {"agree": 4, "disagree": 2}, "on_each_pair's_order": {"agree": 14, "disagree": 0, "too_close_to_tell": 1}}}, "barrier_eV": {"count": 6, "mean": {"r²SCAN": 2.33, "PBEsol": 2.27, "RPBE": 2.17}, "r²SCAN's_range": [0.91, 3.86], "r²SCAN's_standard_error": 0.5, "methods'_agreement_beyond_0.05_eV": {"on_each_member's_sign": {"agree": 6, "disagree": 0}, "on_each_pair's_order": {"agree": 14, "disagree": 0, "too_close_to_tell": 1}}}, "top_over_the_element_eV": {"count": 6, "mean": {"r²SCAN": 1.95, "PBEsol": 1.78, "RPBE": 1.84}, "r²SCAN's_range": [1.15, 3.37], "r²SCAN's_standard_error": 0.41, "methods'_agreement_beyond_0.05_eV": {"on_each_member's_sign": {"agree": 6, "disagree": 0}, "on_each_pair's_order": {"agree": 12, "disagree": 0, "too_close_to_tell": 3}}}}, "voids": [{"cell": 1, "doubts": ["Some of these results are doubtful; see the notes after them."], "solution_energy_eV": {"r²SCAN": -2.67, "PBEsol": -2.79, "RPBE": -2.51}, "barrier_eV": {"r²SCAN": 3.86, "PBEsol": 3.91, "RPBE": 3.65}, "top_over_the_element_eV": {"r²SCAN": 1.19, "PBEsol": 1.12, "RPBE": 1.14}, "end_over_start_eV": {"r²SCAN": 2.89, "PBEsol": 3.06, "RPBE": 2.73}, "log10_of_the_hop's_rate_per_s": {"100 °C": {"r²SCAN": -39.2, "PBEsol": -39.9, "RPBE": -36.4, "spread": 3.5}, "400 °C": {"r²SCAN": -15.7, "PBEsol": -16.1, "RPBE": -14.2, "spread": 1.9}}, "host_settled_by_eV": {"r²SCAN": 1.93}, "in_r²SCAN": {"start's_distance_from_the_void_Å": 0.9, "at_the_start": {"neighbours": {"B": {"count": 9, "shortest_Å": 2.1, "mean_Å": 2.25}, "Ti": {"count": 7, "shortest_Å": 2.84, "mean_Å": 2.98}}, "charge_e": 0.2, "volume_Å³": 14.4, "moment_μB": 0.0, "atoms_near": "B 1.13 1.49 0.95; B 0.68 -0.95 -1.85; B -0.37 -2.05 -0.70; B -0.67 2.10 0.44; B -1.12 1.48 -1.31; B -1.85 -1.31 0.08; B -1.52 -0.47 1.65; B 0.25 0.76 -2.19; B 2.19 -0.05 0.87; Ti 1.89 -2.10 -0.26; Ti 0.39 0.22 2.81; Ti -2.78 0.89 0.28; Ti -1.73 -0.78 -2.29; Ti -0.64 -2.54 1.54; Ti 2.57 0.57 -1.66; Ti 0.84 2.83 -1.01; B -1.49 2.22 1.94; B 2.43 1.36 2.06"}, "host_atoms_displaced_over_1_Å_at_the_start": {"B": 4, "Ti": 1}, "rise_in_the_cell's_pressure_on_insertion_GPa": 1.6, "estimated_change_at_a_relaxed_volume_eV": {"solution_energy": 0.0, "barrier": -0.04}, "at_the_top": {"neighbours": {"B": {"count": 5, "shortest_Å": 2.07, "mean_Å": 2.3}, "Ti": {"count": 5, "shortest_Å": 2.43, "mean_Å": 2.78}}, "charge_e": -0.27, "volume_Å³": 18.0, "moment_μB": 0.0}, "moving_most_across_the_top": "B, 2.2 Å from the guest", "at_the_end": {"neighbours": {"B": {"count": 6, "shortest_Å": 2.04, "mean_Å": 2.34}, "Ti": {"count": 6, "shortest_Å": 2.46, "mean_Å": 2.93}}, "charge_e": -0.29, "volume_Å³": 18.4, "moment_μB": 0.0}, "jump_Å": 2.01, "neighbours_left_behind": 9, "other_atoms_that_moved_over_1_Å": ["B 2.0"], "band": [[0.0, 0.0], [0.0, 0.28], [0.2, 0.86], [0.5, 1.91], [1.0, 2.84], [1.2, 3.45], [1.5, 3.97], [1.6, 3.7], [1.9, 3.24], [2.0, 3.21], [2.0, 3.1]], "other_bands'_tops_eV": ["3.97", "5.38", "4.67 (unfinished)", "4.90 (unfinished)"], "moved_with_spin": false, "rise_in_the_cell's_pressure_from_start_to_top_GPa": 0.9}, "notes_on_the_results": {"doubts": ["The host settled by 1.9 eV around this guest, so its cell is no longer quite the one that other guests met."]}}, {"cell": 1, "doubts": ["Some of these results are doubtful; see the notes after them."], "barrier_eV": {"PBEsol": 2.24, "RPBE": 2.3}, "end_over_start_eV": {"PBEsol": 1.18, "RPBE": 0.99}, "log10_of_the_hop's_rate_per_s": {"100 °C": {"r²SCAN": -20.6, "PBEsol": -17.3, "RPBE": -18.2, "spread": 3.3}, "400 °C": {"r²SCAN": -5.4, "PBEsol": -3.6, "RPBE": -4.1, "spread": 1.8}}, "host_settled_by_eV": {"r²SCAN": 1.61}, "in_r²SCAN": {"start's_distance_from_the_void_Å": 0.3, "at_the_start": {"neighbours": {"B": {"count": 9, "shortest_Å": 2.07, "mean_Å": 2.24}, "Ti": {"count": 5, "shortest_Å": 2.57, "mean_Å": 2.88}}, "charge_e": 0.12, "volume_Å³": 14.1, "moment_μB": 0.0}, "host_atoms_displaced_over_1_Å_at_the_start": {"B": 3, "Ti": 1}, "rise_in_the_cell's_pressure_on_insertion_GPa": 2.09, "estimated_change_at_a_relaxed_volume_eV": {"solution_energy": -0.12, "barrier": 0.03}, "at_the_top": {"neighbours": {"B": {"count": 8, "shortest_Å": 2.15, "mean_Å": 2.38}, "Ti": {"count": 5, "shortest_Å": 2.45, "mean_Å": 2.76}}, "charge_e": 0.04, "volume_Å³": 15.1, "moment_μB": 0.0}, "moving_most_across_the_top": "B, 2.4 Å from the guest", "at_the_end": {"neighbours": {"B": {"count": 7, "shortest_Å": 2.05, "mean_Å": 2.21}, "Ti": {"count": 7, "shortest_Å": 2.58, "mean_Å": 2.91}}, "charge_e": -0.11, "volume_Å³": 15.9, "moment_μB": 0.0}, "jump_Å": 2.21, "neighbours_left_behind": 7, "other_atoms_that_moved_over_1_Å": ["B 1.4", "B 1.2", "B 1.1", "B 1.1"], "band": [[0.0, 0.0], [0.0, 0.02], [0.1, 0.55], [0.3, 0.62], [0.8, 1.89], [1.2, 2.47], [1.6, 2.19], [1.9, 2.27], [1.9, 2.31], [2.2, 1.35], [2.2, 0.98]], "other_bands'_tops_eV": ["3.06", "3.01 (unfinished)", "3.91 (unfinished)"], "moved_with_spin": false, "rise_in_the_cell's_pressure_from_start_to_top_GPa": -0.31}, "notes_on_the_results": {"doubts": ["The host settled by 1.6 eV around this guest, so its cell is no longer quite the one that other guests met."]}}, {"cell": 2, "solution_energy_eV": {"r²SCAN": 0.23, "PBEsol": -0.09, "RPBE": 0.23}, "barrier_eV": {"r²SCAN": 0.91, "PBEsol": 0.95, "RPBE": 0.86}, "top_over_the_element_eV": {"r²SCAN": 1.15, "PBEsol": 0.86, "RPBE": 1.09}, "end_over_start_eV": {"r²SCAN": 0.56, "PBEsol": 0.52, "RPBE": 0.52}, "log10_of_the_hop's_rate_per_s": {"100 °C": {"r²SCAN": 0.6, "PBEsol": 0.0, "RPBE": 1.3, "spread": 1.3}, "400 °C": {"r²SCAN": 6.3, "PBEsol": 6.0, "RPBE": 6.7, "spread": 0.7}}, "in_r²SCAN": {"start's_distance_from_the_void_Å": 0.7, "at_the_start": {"neighbours": {"B": {"count": 8, "shortest_Å": 2.21, "mean_Å": 2.4}, "Ti": {"count": 6, "shortest_Å": 2.47, "mean_Å": 2.86}}, "charge_e": -0.13, "volume_Å³": 17.0, "moment_μB": 0.0}, "host_atoms_displaced_over_1_Å_at_the_start": {}, "rise_in_the_cell's_pressure_on_insertion_GPa": 0.84, "estimated_change_at_a_relaxed_volume_eV": {"solution_energy": -0.01, "barrier": -0.03}, "at_the_top": {"neighbours": {"B": {"count": 9, "shortest_Å": 2.08, "mean_Å": 2.43}, "Ti": {"count": 5, "shortest_Å": 2.48, "mean_Å": 2.84}}, "charge_e": 0.02, "volume_Å³": 17.1, "moment_μB": 0.0, "cell's_moment_μB": 0.3, "atoms_near": "B 0.16 -1.19 -1.70; B 0.60 -2.08 -0.43; B 1.56 -0.28 1.73; B 1.96 -1.30 0.48; B -1.45 1.81 -0.79; B -2.05 0.31 -1.34; Ti 1.66 1.79 0.42; B 0.14 2.28 -1.22; B 1.28 1.22 -1.91; Ti -2.41 0.49 1.08; B -0.49 2.65 0.38; Ti -1.78 -2.00 -0.79; B -1.14 -0.63 -2.55; B -0.17 2.15 1.98; B 0.53 -0.08 -2.89; B 1.01 1.01 2.58; Ti 0.20 -2.36 1.94; Ti 2.46 -0.94 -1.77"}, "moving_most_across_the_top": "the guest", "at_the_end": {"neighbours": {"B": {"count": 10, "shortest_Å": 2.14, "mean_Å": 2.36}, "Ti": {"count": 6, "shortest_Å": 2.58, "mean_Å": 2.99}}, "charge_e": 0.14, "volume_Å³": 16.8, "moment_μB": 0.0}, "jump_Å": 2.03, "neighbours_left_behind": 6, "other_atoms_that_moved_over_1_Å": ["B 1.4"], "band": [[0.0, 0.0], [0.3, 0.46], [0.8, 0.77], [1.2, 0.81], [1.6, 0.85], [1.9, 0.68], [2.0, 0.55]], "other_bands'_tops_eV": ["0.85", "3.37 (unfinished)", "3.69 (unfinished)"], "moved_with_spin": false, "rise_in_the_cell's_pressure_from_start_to_top_GPa": 0.75}}, {"cell": 2, "doubts": ["Some of these results are doubtful; see the notes after them."], "solution_energy_eV": {"r²SCAN": 0.01, "PBEsol": -0.23, "RPBE": 0.07}, "barrier_eV": {"r²SCAN": 1.15, "PBEsol": 0.98, "RPBE": 1.01}, "top_over_the_element_eV": {"r²SCAN": 1.16, "PBEsol": 0.76, "RPBE": 1.07}, "end_over_start_eV": {"r²SCAN": 0.76, "PBEsol": 0.76, "RPBE": 0.69}, "log10_of_the_hop's_rate_per_s": {"100 °C": {"r²SCAN": -2.7, "PBEsol": -0.4, "RPBE": -0.7, "spread": 2.3}, "400 °C": {"r²SCAN": 4.5, "PBEsol": 5.8, "RPBE": 5.6, "spread": 1.3}}, "host_settled_by_eV": {"r²SCAN": 0.52}, "in_r²SCAN": {"start's_distance_from_the_void_Å": 0.9, "at_the_start": {"neighbours": {"B": {"count": 8, "shortest_Å": 2.13, "mean_Å": 2.3}, "Ti": {"count": 6, "shortest_Å": 2.49, "mean_Å": 3.01}}, "charge_e": 0.03, "volume_Å³": 16.1, "moment_μB": 0.0}, "host_atoms_displaced_over_1_Å_at_the_start": {"B": 1}, "rise_in_the_cell's_pressure_on_insertion_GPa": 1.46, "estimated_change_at_a_relaxed_volume_eV": {"solution_energy": 0.01, "barrier": 0.0}, "at_the_top": {"neighbours": {"B": {"count": 8, "shortest_Å": 2.14, "mean_Å": 2.35}, "Ti": {"count": 4, "shortest_Å": 2.52, "mean_Å": 2.77}}, "charge_e": -0.02, "volume_Å³": 16.1, "moment_μB": 0.0}, "moving_most_across_the_top": "the guest", "at_the_end": {"neighbours": {"B": {"count": 8, "shortest_Å": 2.14, "mean_Å": 2.39}, "Ti": {"count": 5, "shortest_Å": 2.49, "mean_Å": 2.88}}, "charge_e": 0.04, "volume_Å³": 16.0, "moment_μB": 0.0}, "jump_Å": 2.16, "neighbours_left_behind": 9, "other_atoms_that_moved_over_1_Å": [], "band": [[0.0, 0.0], [0.0, 0.47], [0.3, 0.73], [0.4, 0.67], [0.7, 0.93], [1.1, 1.21], [1.4, 0.96], [1.7, 0.81], [2.0, 0.97], [2.2, 0.95]], "band's_warnings": ["neb_end_point"], "other_bands'_tops_eV": ["1.21", "1.26", "1.73 (unfinished)", "1.73 (unfinished)"], "moved_with_spin": false, "rise_in_the_cell's_pressure_from_start_to_top_GPa": -0.35}, "notes_on_the_results": {"doubts": ["The host settled by 0.5 eV around this guest, so its cell is no longer quite the one that other guests met."]}}, {"cell": 3, "took_the_site_of_a_host_atom": "Ti", "solution_energy_eV": {"r²SCAN": 0.98, "PBEsol": 1.11, "RPBE": 0.98}, "barrier_eV": {"r²SCAN": 2.0, "PBEsol": 2.04, "RPBE": 1.92}, "top_over_the_element_eV": {"r²SCAN": 2.98, "PBEsol": 3.16, "RPBE": 2.9}, "end_over_start_eV": {"r²SCAN": 0.3, "PBEsol": 0.29, "RPBE": 0.27}, "log10_of_the_hop's_rate_per_s": {"100 °C": {"r²SCAN": -14.2, "PBEsol": -14.7, "RPBE": -13.0, "spread": 1.7}, "400 °C": {"r²SCAN": -1.9, "PBEsol": -2.2, "RPBE": -1.2, "spread": 1.0}}, "in_r²SCAN": {"start's_distance_from_the_void_Å": 1.4, "at_the_start": {"neighbours": {"B": {"count": 6, "shortest_Å": 2.08, "mean_Å": 2.25}, "Ti": {"count": 8, "shortest_Å": 2.31, "mean_Å": 3.01}}, "charge_e": -0.14, "volume_Å³": 17.1, "moment_μB": 0.0, "atoms_near": "B 1.39 -1.07 -1.12; B -1.68 1.14 -0.81; B -1.13 -1.34 1.37; B -0.24 1.53 -1.61; Ti 1.61 0.83 1.44; B 1.74 -1.47 0.50; B 0.58 -1.68 1.74; Ti -0.08 -2.73 -0.35; Ti -2.70 0.11 0.84; Ti -1.33 -0.54 -2.54; B -2.23 -2.06 0.24; Ti -0.99 2.98 0.35; B 0.76 -1.95 -2.44; Ti -0.24 -0.15 3.27; Ti 1.96 2.41 -1.30; B -0.47 2.29 2.44; B -3.02 0.50 -1.52; Ti 1.71 0.05 -3.04; B 0.88 2.92 1.72"}, "host_atoms_displaced_over_1_Å_at_the_start": {"Ti": 1}, "rise_in_the_cell's_pressure_on_insertion_GPa": 3.51, "estimated_change_at_a_relaxed_volume_eV": {"solution_energy": -0.21, "barrier": -0.1}, "at_the_top": {"neighbours": {"B": {"count": 6, "shortest_Å": 2.04, "mean_Å": 2.31}, "Ti": {"count": 6, "shortest_Å": 2.37, "mean_Å": 2.79}}, "charge_e": -0.31, "volume_Å³": 16.7, "moment_μB": 0.0}, "moving_most_across_the_top": "the guest", "at_the_end": {"neighbours": {"B": {"count": 6, "shortest_Å": 2.15, "mean_Å": 2.23}, "Ti": {"count": 8, "shortest_Å": 2.34, "mean_Å": 2.92}}, "charge_e": -0.27, "volume_Å³": 16.7, "moment_μB": 0.0}, "jump_Å": 2.35, "neighbours_left_behind": 6, "other_atoms_that_moved_over_1_Å": ["Ti 1.5"], "band": [[0.0, 0.0], [0.6, 0.99], [1.0, 1.47], [1.0, 1.34], [1.5, 1.88], [2.3, 0.61], [2.4, 0.2]], "other_bands'_tops_eV": ["2.05", "2.05", "2.46 (unfinished)", "2.83 (unfinished)", "2.84 (unfinished)"], "moved_with_spin": false, "rise_in_the_cell's_pressure_from_start_to_top_GPa": 0.78}}, {"cell": 3, "solution_energy_eV": {"r²SCAN": -0.21, "PBEsol": -0.24, "RPBE": -0.2}, "barrier_eV": {"r²SCAN": 3.59, "PBEsol": 3.5, "RPBE": 3.3}, "top_over_the_element_eV": {"r²SCAN": 3.37, "PBEsol": 3.26, "RPBE": 3.1}, "end_over_start_eV": {"r²SCAN": 2.78, "PBEsol": 2.55, "RPBE": 2.57}, "log10_of_the_hop's_rate_per_s": {"100 °C": {"r²SCAN": -35.6, "PBEsol": -34.4, "RPBE": -31.7, "spread": 3.9}, "400 °C": {"r²SCAN": -13.7, "PBEsol": -13.1, "RPBE": -11.6, "spread": 2.1}}, "in_r²SCAN": {"start's_distance_from_the_void_Å": 0.7, "at_the_start": {"neighbours": {"B": {"count": 9, "shortest_Å": 2.13, "mean_Å": 2.28}, "Ti": {"count": 7, "shortest_Å": 2.7, "mean_Å": 2.98}}, "charge_e": 0.2, "volume_Å³": 14.3, "moment_μB": 0.0}, "host_atoms_displaced_over_1_Å_at_the_start": {"B": 1}, "rise_in_the_cell's_pressure_on_insertion_GPa": 2.89, "estimated_change_at_a_relaxed_volume_eV": {"solution_energy": -0.14, "barrier": -0.07}, "at_the_top": {"neighbours": {"B": {"count": 8, "shortest_Å": 2.01, "mean_Å": 2.31}, "Ti": {"count": 5, "shortest_Å": 2.66, "mean_Å": 2.99}}, "charge_e": 0.15, "volume_Å³": 16.1, "moment_μB": 0.0}, "moving_most_across_the_top": "the guest", "at_the_end": {"neighbours": {"B": {"count": 9, "shortest_Å": 2.09, "mean_Å": 2.32}, "Ti": {"count": 5, "shortest_Å": 2.6, "mean_Å": 2.97}}, "charge_e": 0.14, "volume_Å³": 15.4, "moment_μB": 0.0}, "jump_Å": 2.32, "neighbours_left_behind": 10, "other_atoms_that_moved_over_1_Å": ["Ti 2.2", "B 2.0", "Ti 1.5", "B 1.1"], "band": [[0.0, 0.0], [0.1, 0.47], [0.1, 0.86], [0.2, 0.79], [0.3, 1.3], [0.4, 1.7], [1.1, 3.05], [1.4, 3.33], [1.7, 3.54], [2.1, 2.83], [2.3, 2.7]], "other_bands'_tops_eV": ["5.47 (unfinished)", "5.88 (unfinished)", "5.96 (unfinished)"], "moved_with_spin": false, "rise_in_the_cell's_pressure_from_start_to_top_GPa": 0.64}}], "run_times": ["a search for paths on the learned potential PET-MAD-S 1.6 (121 atoms): 4,293 s on 16 vCPUs (Intel Xeon).", "r²SCAN relaxations and elastic bands in our DFT code, for a guest in a void, 14 runs (121 atoms): 27 to 78 s each on one H100.", "searches for saddles and their ends with a learned potential, and not DFT, 7 runs (121 atoms): 45 to 94 s each on one shared H100.", "a search for paths on the learned potential PET-MAD-S 1.6 (121 atoms): 1,794 s on 4 vCPUs (AMD EPYC).", "searches for lower electronic states, and single points in r²SCAN, PBEsol and RPBE, in our DFT code, 10 runs (120 to 121 atoms): 23 to 84 s each on one H100.", "r²SCAN relaxation of an element's crystal in our DFT code (2 atoms): 13 s on 8 vCPUs (AMD EPYC).", "PBEsol relaxation of an element's crystal in our DFT code (2 atoms): 9 s on 8 vCPUs (AMD EPYC).", "RPBE relaxation of an element's crystal in our DFT code (2 atoms): 10 s on 8 vCPUs (AMD EPYC).", "searches for lower electronic states, and single points in r²SCAN, PBEsol and RPBE, in our DFT code, 2 runs (120 atoms): 23 to 28 s each on one H200."]}